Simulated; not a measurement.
{"formula": "Sc3Ru", "space_group": "Immm", "property": "relaxed structure and formation energy", "method": {"name": "r²SCAN", "program": "dft", "known_error": "On alloys and other crystals with few anions or none in our tests, it missed measured formation enthalpies by 0.05 eV per atom and volumes by 1.5% on average. Its competing phases and elements may have used any of our builds. Put on one zero, their energies agreed within 0.13 meV per atom in nine of ten, but about one magnetic run in fifty ended in another state."}, "notes": ["A learned potential took the relaxation's first steps, and DFT finished it. No distortion of lower symmetry was looked for, except any that an order of spins or orbitals brings, so the crystal may be unstable against one.", "The hull is built from a list of measured and predicted phases of these elements, in the same method. Most of those were relaxed by a learned potential and then loosely by DFT, which in a few left the potential's cell as it was.", "In our tests the cohesive energies of 22 transition metals missed by 0.4 eV per atom on average, and a compound carries its elements' errors in proportion.", "The states at the Fermi level are averaged over about 0.1 eV.", "A label such as Sc1 counts that element's sites, in the structure's order.", "The formation energy is relative to hcp Sc (ferromagnetic in r²SCAN, unlike the real metal; the moments lower that metal by about 40 meV per Sc atom) and hcp Ru."], "structure": {"cell": {"a": 3.337, "b": 4.889, "c": 9.985}, "sites": [["Sc", "2a", 0, 0, 0], ["Sc", "4j", 0.5, 0, 0.2973], ["Ru", "2c", 0.5, 0.5, 0]], "relaxed_in": "r²SCAN", "before_relaxation": {"source": "a calculated one from the Alexandria database", "space_group": "Immm", "cell": {"a": 3.332, "b": 4.883, "c": 10.002}, "sites": [["Sc", "2a", 0, 0, 0], ["Sc", "4j", 0.5, 0, 0.2949], ["Ru", "2c", 0.5, 0.5, 0]]}}, "values": {"formation_energy_eV_per_atom": -0.352, "energy_above_hull_meV_per_atom": 34, "cohesive_energy_eV_per_atom": 4.95, "band_gap_eV": 0.0, "states_at_fermi_level_per_eV_per_atom": 0.83, "unenhanced_sommerfeld_coefficient_mJ_per_K2_per_mol_of_atoms": 1.96, "density_g_per_cm3": 4.81, "volume_Å3_per_atom": 20.36, "magnetic_order": "none", "dimensions_of_bonding": 3, "is_polar": false, "nearest_neighbours_Å": {"Sc–Ru": 2.62}, "neighbours": {"Sc1": "4 Ru at 2.96 Å and 10 Sc (4 at 3.17, 2 at 3.34 and 4 at 3.40 Å)", "Sc2": "2 Ru at 2.62 Å (79° apart) and 10 Sc at 3.11 to 3.40 Å", "Ru": "8 Sc (4 at 2.62 and 4 at 2.96 Å)"}, "shortest_distances_of_other_pairs_Å": {"Ru–Ru": 3.34}, "lowest_mixture_of_other_formulas": [{"formula": "Sc11Ru4", "space_group": "Fm-3m", "share_of_atoms": 0.938, "formation_energy_eV_per_atom": -0.411, "structure_is_from": "the Materials Project"}, {"formula": "Sc", "share_of_atoms": 0.062}], "energy_above_that_mixture_meV_per_atom": 34}, "notes_on_the_results": {"notes": ["Another structure of this formula, one built by analogy with a form of Lu₃Ru, in space group Pnma, lies 22 meV per atom below the crystal. That structure has a formation energy of −0.373 eV per atom and 21.2 Å³ per atom, and is listed with 16 atoms in its primitive cell. On its own mesh of k-points, that structure's gap is zero in r²SCAN.", "No lower state came from starting with parallel or opposed spins."]}, "run_times": {"relaxation_and_ground_state": ["The learned potential PET-MAD, first guess at the structure, which DFT may not use (4 atoms): 11 s on 4 vCPUs (AMD EPYC).", "r²SCAN single point, 16 runs: from 7 s (4 atoms, 432 k-points, light settings) to 29 s (8 atoms, 216 k-points, spin-polarised, light settings) on 4 vCPUs (Intel Xeon), summing to 4.2 min.", "r²SCAN single point (8 atoms, 240 k-points, spin-polarised, light settings): 14 s on 16 vCPUs (Intel Xeon).", "r²SCAN relaxation (4 atoms, 480 k-points, 6 steps): 18 s on 4 vCPUs (Intel Xeon).", "r²SCAN relaxation (4 atoms, 2,560 k-points, 5 steps): 16 s on 16 vCPUs (Intel Xeon).", "r²SCAN single point with band energies (4 atoms, 540 k-points, bands at 408 k-points): 20 s on 4 vCPUs (Intel Xeon).", "Together these used 28 vCPU-minutes."]}}